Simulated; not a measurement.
{"formula": "SrNiPdBi2", "space_group": "P2_1/m", "property": "plasma frequency and Fermi velocity", "method": {"name": "r²SCAN", "program": "The DFT code and BoltzTraP2 26.3.1", "known_error": "In our tests on 28 metals, its plasma frequencies missed the measured ones by 13% in the median and were mostly too high, most of all in the magnets Fe and FeSn, at 1.7 and 2.6 times the measured."}, "notes": ["BoltzTraP2 interpolated the bands from 1720 irreducible k-points. The sums over the Fermi surface are at 300 K, without spin–orbit coupling. The plasma frequency is Drude's, unscreened. All electrons are taken to have one mean free path λ, which isn't calculated. Correlations that make electrons heavier are left out."], "values": {"plasma_frequency_eV": 3.79, "rms_fermi_velocity_1e5_m_per_s": 5.22, "resistivity_times_mean_free_path_1e-16_ohm_m2": 19.6, "lowest_plasma_frequency_eV": 2.66, "highest_plasma_frequency_eV": 4.27, "resistivity_times_mean_free_path_along_best_axis_1e-16_ohm_m2": 15.5, "resistivity_times_mean_free_path_along_worst_axis_1e-16_ohm_m2": 37.0}, "structure": {"cell": {"a": 4.822, "b": 4.771, "c": 10.377, "beta": 91.15}, "sites": [["Sr", "2e", 0.2434, 0.25, 0.2388], ["Ni", "2e", 0.2521, 0.25, 0.6141], ["Pd", "2e", 0.7887, 0.25, 0.9998], ["Bi", "2e", 0.2738, 0.25, 0.863], ["Bi", "2e", 0.7491, 0.25, 0.5003]], "relaxed_in": "r²SCAN", "starting_structure": "a calculated one, made by putting other elements into a structure from the Materials Project or the Crystallography Open Database and relaxing it with the learned potential PET-OMat"}, "ground_state": {"method": "r²SCAN", "program": "dft", "energy_above_hull_meV_per_atom": 45, "magnetic_order": "none"}, "notes_on_the_results": {"notes": ["The plasma frequency is 4.27 eV along b, 4.21 at 2° from the normal to the bc plane and 2.66 at 2° from c, with a root mean square of 3.79. On their own k-mesh, these sums have 0.48 states per eV and atom at the Fermi level.", "The resistivity times λ is 15.5 × 10⁻¹⁶ Ω m² along b, 16.3 at 2° from the normal to the bc plane and 37.0 at 2° from c, with a harmonic mean of 19.6."]}, "run_times": {"this_property": ["r²SCAN single point with band energies, 8 runs (10 atoms, 196 k-points): from 13 s (bands at 88 k-points) to 40 s (bands at 860 k-points) on 16 vCPUs (AMD EPYC), summing to 3.4 min.", "BoltzTraP2, band interpolation and Boltzmann transport, 4 runs (10 atoms): from 4 s (6 bands, 88 irreducible k-points) to 15 s (6 bands, 1,720 irreducible k-points) on 4 vCPUs (AMD EPYC), summing to 30 s.", "Together these used 57 vCPU-minutes."]}}